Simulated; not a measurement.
{"material": "C2/m Ni₃Sn₄(100) on P4₂/n Hf₃Ge(110)", "family": "joints between two conductors", "design": {"substrate": "Hf3Ge", "film": "Ni3Sn4", "fit": 1}, "method": "One abrupt interface between two stoichiometric slabs in vacuum, at 0 K, with the film strained to the substrate. Indices are on the axes of each space group's standard setting. Each crystal was relaxed beforehand in r²SCAN+rVV10 in VASP. The learned potential PET-MAD ranked its faces and endings, and with D3 chose the arrangement, and but for magnetic metals and some other magnets set the film's thinning and inner displacements and each slab's far face, which DFT holds as they are. r²SCAN+rVV10 in our DFT code (PAW, 480 eV, dipole correction) relaxed up to 6 Å on each side of the interface, and the same atoms of each slab alone, for up to three pairs of endings. The values are those of the pair with the highest work of separation less the cost of its two cuts, which is the potential's less what the bare slabs gain in DFT.", "check_against_measurements": {"summary": "The works were compared with published values for 30 pairs. The 6 pairs of solid elements, whose values rest on estimated surface energies, were 0.27 J/m² off (root mean square), but the 24 of a metal on a carbide, nitride or boride, mostly measured as liquid drops and then raised by 28% (the median by which the solid metals' calculated surface energies exceed their liquids' measured surface tensions), were 1.3 J/m² too high on average, and their differences hardly beat predicting none (1.15 against 1.26 J/m²). The work functions of 41 faces, nearly all of elements, were 0.31 eV off, and 0.11 eV too low on average. Works between other compounds, and the distance, are unchecked. About a fifth of the library was added after this comparison: most of its magnets, ordered alloys and semimetals, every crystal of over 24 atoms, and those with Pr, Nd or a noble gas.", "properties": {"work of separation": {"bar": "missed, with an error in a change of 1.18 J/m², against a bar of 0.45 and 1.44 for predicting no change", "least_change_taken_as_resolved": "1.45 J/m²"}, "contact potential": {"bar": "missed, with an error in a change of 0.41 eV, against a bar of 0.30 and 0.82 for predicting no change", "least_change_taken_as_resolved": "0.45 eV"}}}, "warnings": ["Only those faces of Hf₃Ge that have small cells were tried, so it may have one of lower energy.", "Nothing tests how far the two crystals would react in time, or whether this interface could be grown. Other faces, endings or oxygen contents can give very different values."], "caution": "Some of these results are doubtful; see the notes after them.", "substrate": {"formula": "Hf3Ge", "space_group": "P4_2/n", "lattice_lengths_A": [10.888, 10.888, 5.394], "face": "(110)", "cells_in_the_ending": 1, "outer_planes_before_relaxing": "Hf₄, Hf₄ at 0.5 Å, Hf₂ at 1.7 Å, Ge₂ at 2.2 Å", "on_the_relaxed_bare_face": "each element's outermost atom lies at a depth of 0.0 Å for Hf and 2.3 Å for Ge", "bare_work_function_eV": 3.91}, "film": {"formula": "Ni3Sn4", "space_group": "C2/m", "lattice_lengths_A": [12.135, 4.041, 5.201], "face": "(100)", "cells_in_the_ending": 1, "outer_planes_before_relaxing": "Ni, Sn at 0.8 Å, Sn at 2.0 Å, Ni at 2.5 Å", "on_the_relaxed_bare_face": "each element's outermost atom lies at a depth of 0.0 Å for Ni and 0.0 Å for Sn", "note": "The lattice lengths are the unstrained crystal's, and the bare levels the strained film's.", "bare_work_function_eV": 4.48}, "fit": "4 cells of Ni₃Sn₄(100) on 1 of Hf₃Ge(110), with [001] along [001], in 83.0 Å² and 120 atoms; the film is strained by +3.7% and −4.7% in the plane and +0.7% along its normal", "values": {"work_of_separation_J_per_m2": 3.62, "shortest_distance_across_A": 2.42, "contact_potential_eV": 0.56}, "standard_errors": {"work_of_separation_J_per_m2": 0.1, "shortest_distance_across_A": 0.05}, "definitions": {"work_of_separation_J_per_m2": "The energy to part the interface into two relaxed slabs, with the film still strained.", "shortest_distance_across_A": "The shortest distance between an atom of the substrate and one of the film.", "contact_potential_eV": "The film's work function less the substrate's, on the bare faces that join.", "standard_errors": "Rough allowances for tied endings, a field in a slab, charge in r²SCAN's bands or a semimetal's gap on the k-mesh. They aren't statistical, and leave out the method's own error."}, "search": ["the learned potential PET-MAD, with D3's dispersion, relaxed 126 placings of 9 pairs of endings, and has a work of separation of 3.71 J/m² for this one", "Hf₃Ge ends, before relaxing and in one cell of its face, in Hf₄, Hf₄ at 0.5 Å, Hf₂ at 1.7 Å, Ge₂ at 2.2 Å", "Ni₃Sn₄ ends, before relaxing and in one cell of its face, in Ni, Sn at 0.8 Å, Sn at 2.0 Å, Ni at 2.5 Å"], "other_endings": ["in the same DFT with Ni₃Sn₄ ending in Sn, Ni at 0.5 Å, Ni at 1.3 Å, Sn at 1.8 Å, which ranks 0.09 J/m² behind: contact potential +0.57 eV and work of separation 3.43 J/m², with a bare work function of 4.48 eV for Ni₃Sn₄ and Ni–Hf nearest across (its joined cell's furthest atom, of Ni, moved 1.46 Å; less sure, for a rearranged joined cell)", "in the same DFT with Hf₃Ge ending in Hf₄, Hf₂Ge₂ at 0.5 Å, Ge₂ at 1.1 Å, Hf₂ at 1.6 Å, which ranks 0.39 J/m² behind: contact potential +0.91 eV and work of separation 3.15 J/m², with a bare work function of 3.57 eV for Hf₃Ge and Ni–Ge nearest across (its joined cell's furthest atom, of Ni, moved 2.14 Å; less sure, for a rearranged joined cell and a rearranged bare slab)", "another pair of endings ties with the first, in this ranking or in the potential's alone, so its values could have come first"], "bonding": "shortest distance across 2.42 Å (Ni–Hf, the film's atom first); contacts within 1.17 times their covalent radii and 0.7 Å of both atoms' shortest: Ni–Hf 15.7 per nm² at 2.42–3.10 Å, Sn–Hf 18.1 per nm² at 2.75–3.42 Å", "structure": {"cell_A": [[5.394, 0.0, 0.0], [0.0, 15.397, 0.0], [0.0, 0.0, 40.32]], "symbols": "Hf Hf Ge Ge Hf Hf Ge Ge Hf Hf Hf Hf Hf Hf Hf Hf Ge Ge Hf Hf Ge Ge Hf Hf Hf Hf Hf Hf Hf Hf Hf Hf Hf Hf Ge Ge Hf Hf Ge Ge Hf Hf Hf Hf Hf Hf Hf Hf Ge Ge Hf Hf Ge Ge Hf Hf Hf Hf Hf Hf Hf Hf Hf Hf Sn Sn Ni Ni Sn Sn Ni Sn Sn Ni Ni Sn Sn Ni Sn Sn Ni Ni Sn Sn Ni Sn Sn Ni Ni Sn Sn Ni Sn Sn Ni Ni Sn Sn Ni Sn Sn Ni Ni Sn Sn Ni Sn Sn Ni Ni Sn Sn Ni Sn Sn Ni Ni Sn Sn Ni", "substrate_atoms": 64, "positions_from_the_learned_potential_A": [[5.31, 3.61, 7.2], [2.78, 11.31, 7.2], [3.96, 1.28, 7.42], [4.13, 8.98, 7.42], [1.29, 0.91, 8.03], [1.4, 8.61, 8.03], [1.28, 5.86, 7.99], [1.41, 13.56, 7.99], [4.02, 6.43, 8.42], [4.07, 14.13, 8.42], [2.7, 3.6, 8.65], [5.39, 11.29, 8.65], [0.02, 4.12, 10.13], [2.67, 11.82, 10.13], [4.2, 1.31, 10.22], [3.89, 9.01, 10.22], [1.54, 1.88, 10.61], [1.16, 9.58, 10.61], [1.5, 6.84, 10.62], [1.2, 14.54, 10.62], [4.23, 6.46, 11.21], [3.86, 14.15, 11.21], [2.84, 4.04, 11.77], [5.26, 11.74, 11.77], [2.72, 0.79, 12.93], [5.37, 8.48, 12.93], [0.14, 2.39, 13.01], [2.56, 10.09, 13.01], [2.56, 13.01, 13.39], [0.14, 5.31, 13.39], [5.37, 14.61, 13.46], [2.72, 6.91, 13.46], [5.25, 11.36, 14.66], [2.84, 3.66, 14.66], [3.85, 8.95, 15.16], [4.24, 1.25, 15.16], [1.2, 8.57, 15.76], [1.5, 0.87, 15.76], [1.16, 13.51, 15.79], [1.54, 5.81, 15.79], [3.9, 14.1, 16.19], [4.2, 6.4, 16.1], [2.67, 11.28, 16.23], [0.02, 3.59, 16.31], [0.05, 11.81, 17.83], [2.66, 4.08, 17.86], [4.1, 8.96, 17.91], [3.99, 1.29, 17.95], [1.48, 9.53, 18.31], [1.24, 1.89, 18.35], [1.65, 14.5, 18.39], [1.07, 6.8, 18.31], [4.34, 14.15, 18.97], [3.71, 6.37, 18.77], [2.85, 11.71, 19.39], [5.24, 4.03, 19.62], [2.45, 8.71, 20.96], [0.29, 0.65, 20.62], [5.21, 10.17, 20.43], [2.9, 2.38, 20.68], [2.24, 5.44, 20.99], [0.51, 12.94, 20.85], [5.01, 7.13, 20.88], [3.02, 14.65, 21.4], [5.13, 7.04, 33.12], [2.81, 5.11, 32.22], [0.2, 5.11, 31.35], [3.99, 7.04, 30.7], [1.4, 7.04, 30.19], [4.33, 5.11, 29.01], [2.88, 7.03, 28.14], [1.4, 8.97, 27.31], [4.42, 6.97, 26.12], [1.82, 6.99, 25.65], [0.19, 8.99, 24.98], [2.97, 5.02, 24.14], [0.82, 7.02, 23.35], [4.57, 5.02, 22.16], [5.13, 10.89, 33.12], [2.81, 8.96, 32.22], [0.2, 8.96, 31.35], [3.99, 10.89, 30.7], [1.4, 10.88, 30.19], [4.33, 8.96, 29.01], [2.88, 10.88, 28.14], [1.41, 12.82, 27.32], [4.39, 10.92, 26.16], [1.8, 10.95, 25.55], [0.16, 12.82, 24.98], [2.91, 9.01, 24.3], [0.6, 10.98, 23.2], [4.62, 8.96, 22.55], [5.13, 14.74, 33.12], [2.81, 12.81, 32.22], [0.2, 12.81, 31.35], [3.99, 14.74, 30.7], [1.4, 14.73, 30.19], [4.33, 12.81, 29.01], [2.88, 14.73, 28.14], [1.38, 1.26, 27.3], [4.37, 14.78, 26.14], [1.74, 14.71, 25.56], [0.12, 1.3, 24.85], [3.0, 12.85, 24.07], [0.4, 14.66, 23.23], [2.97, 11.31, 21.85], [5.13, 3.19, 33.12], [2.81, 1.26, 32.22], [0.2, 1.26, 31.35], [3.99, 3.19, 30.7], [1.4, 3.19, 30.19], [4.33, 1.26, 29.01], [2.88, 3.18, 28.14], [1.39, 5.09, 27.31], [4.35, 3.16, 26.11], [1.72, 3.2, 25.56], [0.16, 5.01, 24.79], [2.7, 1.27, 24.24], [0.7, 3.13, 22.7], [4.34, 1.3, 22.5]], "relaxed_positions_A": [[5.31, 3.61, 7.2], [2.78, 11.31, 7.2], [3.96, 1.28, 7.42], [4.13, 8.98, 7.42], [1.29, 0.91, 8.03], [1.4, 8.61, 8.03], [1.28, 5.86, 7.99], [1.41, 13.56, 7.99], [4.02, 6.43, 8.42], [4.07, 14.13, 8.42], [2.7, 3.6, 8.65], [5.39, 11.29, 8.65], [0.02, 4.12, 10.13], [2.67, 11.82, 10.13], [4.2, 1.31, 10.22], [3.89, 9.01, 10.22], [1.54, 1.88, 10.61], [1.16, 9.58, 10.61], [1.5, 6.84, 10.62], [1.2, 14.54, 10.62], [4.23, 6.46, 11.21], [3.86, 14.15, 11.21], [2.84, 4.04, 11.77], [5.26, 11.74, 11.77], [2.72, 0.79, 12.93], [5.37, 8.48, 12.93], [0.14, 2.39, 13.01], [2.56, 10.09, 13.01], [2.56, 13.01, 13.39], [0.14, 5.31, 13.39], [5.37, 14.61, 13.46], [2.72, 6.91, 13.46], [5.25, 11.36, 14.66], [2.84, 3.66, 14.66], [3.85, 8.95, 15.16], [4.24, 1.25, 15.16], [1.2, 8.57, 15.76], [1.5, 0.87, 15.76], [1.16, 13.51, 15.79], [1.54, 5.81, 15.79], [3.9, 14.1, 16.19], [4.19, 6.39, 16.1], [2.67, 11.28, 16.21], [0.02, 3.58, 16.3], [0.08, 11.8, 17.82], [2.67, 4.09, 17.86], [4.11, 8.96, 17.92], [3.98, 1.29, 17.97], [1.49, 9.53, 18.32], [1.23, 1.89, 18.35], [1.66, 14.49, 18.41], [1.07, 6.79, 18.32], [4.37, 14.13, 18.97], [3.71, 6.4, 18.8], [2.87, 11.71, 19.38], [5.23, 4.04, 19.6], [2.45, 8.68, 20.94], [0.3, 0.64, 20.64], [5.17, 10.15, 20.45], [2.92, 2.35, 20.73], [2.25, 5.42, 20.98], [0.55, 12.92, 20.86], [5.04, 7.14, 20.89], [3.04, 14.59, 21.4], [5.13, 7.02, 33.18], [2.8, 5.1, 32.29], [0.2, 5.1, 31.41], [3.98, 7.02, 30.76], [1.4, 7.02, 30.25], [4.32, 5.1, 29.08], [2.87, 7.02, 28.2], [1.37, 8.95, 27.37], [4.41, 6.94, 26.13], [1.8, 6.96, 25.71], [0.22, 8.97, 25.0], [2.94, 4.96, 24.15], [0.84, 7.01, 23.36], [4.55, 5.07, 22.21], [5.13, 10.87, 33.18], [2.8, 8.95, 32.29], [0.2, 8.95, 31.41], [3.98, 10.87, 30.76], [1.4, 10.87, 30.25], [4.32, 8.95, 29.08], [2.87, 10.87, 28.2], [1.4, 12.81, 27.36], [4.37, 10.9, 26.2], [1.77, 10.93, 25.61], [0.15, 12.81, 25.03], [2.9, 8.99, 24.32], [0.63, 10.99, 23.22], [4.63, 8.96, 22.59], [5.13, 14.72, 33.18], [2.8, 12.8, 32.29], [0.2, 12.8, 31.41], [3.98, 14.72, 30.76], [1.4, 14.72, 30.25], [4.32, 12.8, 29.08], [2.87, 14.72, 28.2], [1.37, 1.24, 27.36], [4.33, 14.79, 26.16], [1.72, 14.71, 25.6], [0.12, 1.3, 24.84], [2.99, 12.83, 24.1], [0.41, 14.62, 23.26], [3.01, 11.34, 21.86], [5.13, 3.17, 33.18], [2.8, 1.25, 32.29], [0.2, 1.25, 31.41], [3.98, 3.17, 30.76], [1.4, 3.17, 30.25], [4.32, 1.25, 29.08], [2.87, 3.17, 28.2], [1.37, 5.09, 27.4], [4.36, 3.15, 26.15], [1.72, 3.2, 25.72], [0.2, 4.97, 24.77], [2.64, 1.32, 24.24], [0.6, 3.11, 22.6], [4.33, 1.2, 22.56]], "largest_force_eV_per_A": 0.021}, "notes_on_the_results": {"warnings": ["The joined cell has rearranged, moving an atom of Ni in Ni₃Sn₄ by 2.1 Å, and another search could end elsewhere.", "Alone, the slab of Ni₃Sn₄ has rearranged, moving an atom of Ni by 3.0 Å. Its bare levels are that slab's, and the work is measured against it."]}, "run_times": ["structure search with the learned potential PET-MAD and D3 (120 atoms): 410 s on 16 vCPUs (Intel Xeon).", "r²SCAN+rVV10 relaxation of a slab in our DFT code, 7 runs (56 to 120 atoms): 160 to 1,427 s each on 16 vCPUs (AMD EPYC, Intel Xeon).", "r²SCAN+rVV10 single point of a slab in our DFT code, 7 runs (56 to 120 atoms): 65 to 972 s each on 16 vCPUs (AMD EPYC, Intel Xeon)."]}